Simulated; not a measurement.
{"formula": "MgIn2TiO6", "space_group": "R3", "property": "relaxed structure and formation energy", "method": {"name": "r²SCAN", "program": "dft", "known_error": "On oxides and halides in our tests, it missed measured formation enthalpies by 0.07 eV per atom and volumes by 1% on average. Its competing phases and elements may have used one too. Put on one zero, their energies agreed within 0.13 meV per atom in nine of ten, but about one magnetic run in fifty ended in another state."}, "notes": ["A learned potential took the relaxation's first steps, and DFT finished it. No distortion of lower symmetry was looked for, except any that an order of spins or orbitals brings, so the crystal may be unstable against one.", "The hull is built from a list of measured and predicted phases of these elements, in the same method. Most of those were relaxed by a learned potential and then loosely by DFT, which in a few left the potential's cell as it was.", "In our tests the cohesive energies of 22 transition metals missed by 0.4 eV per atom on average, and a compound carries its elements' errors in proportion.", "A label such as In1 counts that element's sites, in the structure's order.", "Our list of phases has no other structure of this formula, so none was compared.", "In a wide-gap oxide of Ti, V, Nb, Ta, Mo or W, the gap in r²SCAN is typically 0 to 15% below the measured edge of absorption, by our tests."], "values": {"formation_energy_eV_per_atom": -2.492, "energy_above_hull_meV_per_atom": 54, "cohesive_energy_eV_per_atom": 5.32, "band_gap_eV": 3.35, "gap_is_direct": false, "least_direct_gap_eV": 3.38, "density_g_per_cm3": 5.8, "volume_Å3_per_atom": 11.39, "magnetic_order": "none", "dimensions_of_bonding": 3, "is_polar": true, "nearest_neighbours_Å": {"Ti–O": 1.9, "Mg–O": 2.02, "In–O": 2.09}, "neighbours": {"Mg": "6 O (3 at 2.02 and 3 at 2.22 Å) [MgO₆ octahedron, angles 80 to 101°]", "In1": "6 O (3 at 2.09 and 3 at 2.29 Å) [InO₆ octahedron, angles 77 to 110°]", "In2": "6 O (3 at 2.15 and 3 at 2.22 Å) [InO₆ octahedron, angles 74 to 107°]", "Ti": "6 O (3 at 1.90 and 3 at 2.08 Å) [TiO₆ octahedron, angles 80 to 100°]", "O1": "1 Ti at 1.90 Å, 2 In at 2.15 and 2.29 Å and 1 Mg at 2.22 Å", "O2": "1 Mg at 2.02 Å, 1 Ti at 2.08 Å and 2 In at 2.09 and 2.22 Å"}, "shortest_distances_of_other_pairs_Å": {"In–Ti": 2.99, "Mg–In": 3.08, "In–In": 3.82, "Mg–Ti": 3.84}, "lowest_mixture_of_other_formulas": [{"formula": "In2O3", "space_group": "Ia-3", "share_of_atoms": 0.5, "formation_energy_eV_per_atom": -1.851, "structure_is_from": "the Materials Project"}, {"formula": "MgTiO3", "space_group": "R-3", "share_of_atoms": 0.5, "formation_energy_eV_per_atom": -3.241, "structure_is_from": "the Materials Project"}], "energy_above_that_mixture_meV_per_atom": 54}, "structure": {"cell": {"a": 5.292, "c": 14.084}, "sites": [["Mg", "3a", 0, 0, 0], ["In", "3a", 0, 0, 0.2188], ["In", "3a", 0, 0, 0.7144], ["Ti", "3a", 0, 0, 0.502], ["O", "9b", 0.0045, 0.3776, 0.772], ["O", "9b", 0.0237, 0.7215, 0.6011]], "relaxed_in": "r²SCAN", "before_relaxation": {"source": "a calculated one from the Alexandria database", "space_group": "R3", "cell": {"a": 5.352, "c": 14.28}, "sites": [["Mg", "3a", 0, 0, 0], ["In", "3a", 0, 0, 0.2194], ["In", "3a", 0, 0, 0.7141], ["Ti", "3a", 0, 0, 0.5015], ["O", "9b", 0.0035, 0.3775, 0.7723], ["O", "9b", 0.0244, 0.722, 0.6011]]}}, "notes_on_the_results": {"notes": ["Through its 6 O, Mg shares a face with 1 In, edges with 3 In, and corners with 3 In and 6 Ti. Through its 6 O, In1 shares a face with 1 Mg, edges with 3 Ti, and corners with 3 Mg and 6 In (In–O–In 122 to 124°). Through its 6 O, In2 shares a face with 1 Ti, edges with 3 Mg, and corners with 6 In (In–O–In 122 to 124°) and 3 Ti. Through its 6 O, Ti shares a face with 1 In, edges with 3 In, and corners with 6 Mg and 3 In.", "The formation energy is relative to hcp Mg, tetragonal In, ω-Ti (lower in r²SCAN than its usual form) and O₂ molecules.", "No moments survive from a start with parallel spins.", "The band gap is indirect, from a point near k = (0, 0, 0.43) to Γ. At their nearest, the two edges' k-points lie 0.19 Å⁻¹ apart. The least direct gap lies at Γ. Here k is in the reciprocal axes of the conventional cell."]}, "run_times": {"relaxation_and_ground_state": ["The learned potential PET-MAD, first guess at the structure, which DFT may not use (10 atoms): 14 s on 4 vCPUs (AMD EPYC).", "r²SCAN single point, 2 runs (10 atoms): 15 s (98 k-points, spin-polarised) and 15 s (7×7×7 k-mesh) on 4 vCPUs (AMD EPYC).", "r²SCAN relaxation (10 atoms, 98 k-points, 5 steps): 12 s on 4 vCPUs (AMD EPYC).", "r²SCAN single point with band energies, 2 runs (10 atoms, 98 k-points): 8 s (bands at 10 k-points) and 15 s (bands at 91 k-points) on 4 vCPUs (AMD EPYC).", "Together these used 5.3 vCPU-minutes."]}}